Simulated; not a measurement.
{"formula": "C12H17N3O2", "space_group": "P-1", "property": "relaxed structure and formation energy", "method": {"name": "r²SCAN+rVV10", "program": "dft", "known_error": "On molecular and organic crystals with hydrogen in our tests, none with a Hubbard U, it put 14 formation energies 0.1 eV per atom below their measured enthalpies, and made volumes 5% too small, on average. Its competing phases and elements may have used any of our builds. Put on one zero, their energies agreed within 0.13 meV per atom in nine of ten, but about one magnetic run in fifty ended in another state."}, "notes": ["The hull is built from a list of measured and predicted phases of these elements, in the same method. Most of those were relaxed by a learned potential and then loosely by DFT, which in a few left the potential's cell as it was.", "The formation energy leaves out zero-point energy, which matters with so much hydrogen, and in our tests those of compounds rich in N–H bonds lay 0.06 to 0.19 eV per atom below their measured enthalpies.", "The cohesive energy is relative to free atoms, and not to free molecules.", "An organic compound can lie far above the hull and still keep, since its bonds change only over high barriers.", "The groups are judged by their atoms' distances, and leave out bonds to metals.", "A label such as C1 counts that element's sites, in the structure's order.", "The formation energy is relative to graphite, H₂ molecules, O₂ molecules and N₂ molecules.", "Our list of phases has no other structure of this formula, so none was compared.", "In a crystal of molecules, the gap in r²SCAN+rVV10 was typically 35 to 45% narrower than by G₀W₀ in our tests."], "structure": {"cell": {"a": 7.968, "b": 9.766, "c": 9.917, "alpha": 115.08, "beta": 102.29, "gamma": 109.38}, "sites": [["C", "2i", 0.0848, 0.3952, 0.0775], ["C", "2i", 0.155, 0.214, 0.1787], ["C", "2i", 0.1742, 0.2846, 0.0839], ["C", "2i", 0.2321, 0.032, 0.2743], ["C", "2i", 0.209, 0.8272, 0.4708], ["C", "2i", 0.2083, 0.7422, 0.564], ["C", "2i", 0.2441, 0.1123, 0.1754], ["C", "2i", 0.2645, 0.6211, 0.5367], ["C", "2i", 0.2714, 0.5475, 0.6344], ["C", "2i", 0.3427, 0.4364, 0.6165], ["C", "2i", 0.3629, 0.3686, 0.7214], ["C", "2i", 0.3638, 0.1612, 0.0006], ["H", "2i", 0.0261, 0.3664, 0.9533], ["H", "2i", 0.03, 0.6199, 0.8782], ["H", "2i", 0.0708, 0.2349, 0.2505], ["H", "2i", 0.0593, 0.7898, 0.3973], ["H", "2i", 0.1022, 1.0127, 0.2996], ["H", "2i", 0.1986, 0.5299, 0.1534], ["H", "2i", 0.1621, 0.7836, 0.6633], ["H", "2i", 0.2316, 0.9093, 0.2115], ["H", "2i", 0.2216, 0.5882, 0.7313], ["H", "2i", 0.2836, 0.9673, 0.553], ["H", "2i", 0.295, 0.3469, 0.8922], ["H", "2i", 0.2809, 0.7928, 0.3891], ["H", "2i", 0.3131, 0.5797, 0.4389], ["H", "2i", 0.3598, 0.1151, 0.3919], ["H", "2i", 0.3959, 0.3958, 0.5224], ["H", "2i", 0.4802, 0.1921, 0.8461], ["H", "2i", 0.4671, 0.9383, 0.0871], ["O", "2i", 0.2838, 0.4059, 0.8272], ["O", "2i", 0.4488, 0.282, 0.7096], ["N", "2i", 0.2782, 0.2585, -0.005], ["N", "2i", 0.3466, 0.0845, 0.0862], ["N", "2i", 0.472, 0.1395, 0.9153]], "relaxed_in": "r²SCAN+rVV10", "before_relaxation": {"source": "a measured one from the Crystallography Open Database", "space_group": "P-1", "cell": {"a": 7.844, "b": 9.941, "c": 10.285, "alpha": 112.06, "beta": 98.33, "gamma": 111.31}, "sites": [["C", "2i", 0.0761, 0.3858, 0.0956], ["C", "2i", 0.1476, 0.2036, 0.1878], ["C", "2i", 0.1674, 0.2767, 0.097], ["C", "2i", 0.2177, 0.0191, 0.2756], ["C", "2i", 0.2233, 0.8265, 0.4899], ["C", "2i", 0.2319, 0.744, 0.5843], ["C", "2i", 0.2342, 0.1039, 0.1809], ["C", "2i", 0.2731, 0.6235, 0.5565], ["C", "2i", 0.2832, 0.5479, 0.6511], ["C", "2i", 0.3365, 0.4326, 0.6281], ["C", "2i", 0.3518, 0.3597, 0.727], ["C", "2i", 0.3536, 0.1562, 0.0063], ["H", "2i", 0.0035, 0.3502, 0.9954], ["H", "2i", 0.0088, 0.6192, 0.846], ["H", "2i", 0.0773, 0.2211, 0.2524], ["H", "2i", 0.0906, 0.7888, 0.4365], ["H", "2i", 0.0982, 0.9993, 0.2967], ["H", "2i", 0.1754, 0.4959, 0.1366], ["H", "2i", 0.2048, 0.7835, 0.6722], ["H", "2i", 0.2201, 0.9172, 0.2238], ["H", "2i", 0.2487, 0.5842, 0.7358], ["H", "2i", 0.2827, 0.9423, 0.5519], ["H", "2i", 0.288, 0.34, 0.89], ["H", "2i", 0.291, 0.8013, 0.4209], ["H", "2i", 0.2984, 0.582, 0.4682], ["H", "2i", 0.3242, 0.0866, 0.3669], ["H", "2i", 0.3673, 0.3938, 0.542], ["H", "2i", 0.464, 0.179, 0.86], ["H", "2i", 0.483, 0.928, 0.089], ["O", "2i", 0.2789, 0.3987, 0.8325], ["O", "2i", 0.429, 0.2713, 0.7108], ["N", "2i", 0.2699, 0.2537, 0.0058], ["N", "2i", 0.3376, 0.0791, 0.0908], ["N", "2i", 0.4587, 0.135, 0.9179]]}}, "values": {"formation_energy_eV_per_atom": -0.217, "energy_above_hull_meV_per_atom": 141, "cohesive_energy_eV_per_atom": 4.7, "band_gap_eV": 2.85, "gap_is_direct": true, "least_direct_gap_eV": 2.85, "density_g_per_cm3": 1.3, "volume_Å3_per_atom": 8.83, "magnetic_order": "none", "covalent_groups_of_non_metals_per_formula_unit": {"C6H9N3": 1, "C6H8O2": 1}, "dimensions_of_bonding": 0, "is_polar": false, "nearest_neighbours_Å": {"H–N": 1.02, "H–O": 1.04, "C–H": 1.08, "C–O": 1.24, "C–N": 1.33}, "neighbours": {"C1, C4 and C5": "3 H at 1.09 to 1.10 Å and 1 C at 1.48 to 1.49 Å", "C2, C6, C8, C9 and C10": "1 H at 1.08 to 1.09 Å and 2 C at 1.34 to 1.48 Å (C–C–C 118 to 125°)", "C3 and C7": "1 N at 1.33 to 1.34 Å and 2 C at 1.39 to 1.49 Å", "C11": "2 O at 1.24 and 1.32 Å (123° apart) and 1 C at 1.46 Å", "C12": "3 N (1 at 1.34 and 2 at 1.35 Å)", "H1, H2, H3, H4, H5, H6, H7, H8, H9, H10, H12, H13, H14 and H15": "1 C at 1.08 to 1.10 Å", "H11": "1 O at 1.04 Å, facing 1 N at 1.59 Å (O–H···N 170°)", "H16": "1 N at 1.02 Å, facing 1 O at 1.92 Å (N–H···O 170°)", "H17": "1 N at 1.02 Å, facing 1 N at 1.97 Å (N–H···N 179°)", "O1": "1 H at 1.04 Å and 1 C at 1.32 Å", "O2": "1 C at 1.24 Å", "N1 and N2": "2 C at 1.33 to 1.35 Å (117 to 118° apart)", "N3": "2 H at 1.02 Å (122° apart) and 1 C at 1.34 Å"}, "lowest_mixture_of_other_formulas": [{"formula": "NH3·H2O", "space_group": "Pbca", "share_of_atoms": 0.412, "formation_energy_eV_per_atom": -0.675}, {"formula": "C", "share_of_atoms": 0.324}, {"formula": "CH4", "space_group": "I-43m", "share_of_atoms": 0.147, "formation_energy_eV_per_atom": -0.258, "structure_is_from": "the Materials Project"}, {"formula": "NH3", "space_group": "P2_13", "share_of_atoms": 0.118, "formation_energy_eV_per_atom": -0.365, "structure_is_from": "the Materials Project"}], "energy_above_that_mixture_meV_per_atom": 141}, "measured": ["Measured at 296 K: a = 7.844 Å, b = 9.941 Å, c = 10.285 Å, α = 112.06°, β = 98.33° and γ = 111.31° (Gomathi and Muthiah, Acta crystallographica. Section E, Structure reports online, 2013; COD 2311626). The relaxed volume is 8.3% smaller. In the measured cell, the relaxed fractional coordinates put every atom but H within 0.25 Å of its measured place, and every H within 0.55 Å. A measured place of H is often rough, above all where it was found with X-rays, which hardly see H and put it too near the atom that it is bonded to."], "notes_on_the_results": {"notes": ["DFT reaches this structure both by itself and after a learned potential has taken the relaxation's first steps. No distortion of lower symmetry was looked for, except any that an order of spins or orbitals brings, so the crystal may be unstable against one.", "Its volume ends 8% smaller than in the measured structure from which it began. The calculation leaves out thermal and zero-point expansion.", "The strongest bonds, judged by their lengths, form separate C₆H₉N₃ and C₆H₈O₂ groups, and the shortest contact between those is H–N at 1.59 Å. Between atoms other than H it is O–N at 2.62 Å.", "No moments survive from a start with parallel spins.", "The band gap is direct, at the zone-boundary point k = (0.5, −0.5, 0). Here k is in the reciprocal axes of the conventional cell."]}, "run_times": {"relaxation_and_ground_state": ["The learned potential PET-MAD, first guess at the structure, which DFT may not use (68 atoms): 54 s on 4 vCPUs (AMD EPYC).", "r²SCAN+rVV10 single point, 2 runs (68 atoms, 18 k-points, spin-polarised): 16 to 18 s each on 16 vCPUs (AMD EPYC).", "r²SCAN+rVV10 relaxation, 5 runs (68 atoms): from 17 s (12 k-points, 8 steps) to 48 s (18 k-points, 17 steps) on 16 vCPUs, summing to 2.4 min.", "r²SCAN+rVV10 single point with band energies, 3 runs (68 atoms, 18 k-points): from 13 s (bands at 15 k-points) to 23 s (bands at 81 k-points) on 16 vCPUs (AMD EPYC), summing to 58 s.", "Together these used 67 vCPU-minutes."]}}